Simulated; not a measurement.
{"molecule": "SiH3(OAc)", "what": "The cross section and rate for the ionisation of (acetato)silane by electrons, with its polarisability, in the gas", "formula": "C2H6O2Si", "ligands": {"OAc": "acetato"}, "about": "Each species is calculated as one molecule in vacuum, in its lowest form found. Molecules are chosen to fill series, and some have never been made.", "series": ["The ions of Si(OAc)X3, in the gas", "The ions of SiH3X, in the gas"], "method": {"structure": "The lowest form found of the neutral, a singlet, from starts that the learned potential OrbMol-v2 proposed. It was relaxed in ωB97X-D3(BJ), in PySCF.", "cross_section": "The binary-encounter-Bethe (BEB) model of Kim and Rudd (Phys. Rev. A 50, 3954), a formula with no fitted constant, on the binding and kinetic energies of Hartree–Fock orbitals from PySCF 2.15.1. Those are in def2-TZVP. The level with the largest share (99%) of the orbital that ωB97X-D3(BJ)'s ion lacks is moved to ωB97M-V's vertical ionisation energy, as is any that lies above that, and the others keep Hartree–Fock's energies, which are often too deep. The rates depend strongly on those levels, so they're rougher than the peak. It's the total over all the ions that a collision gives, but leaves out excitation followed by autoionisation. Orbitals of like energies are listed together. Atoms beyond Ne have that basis uncontracted, and SBKJC core potentials, after Huo and Kim (Chem. Phys. Lett. 319, 576). Ionisation from those cores is left out.", "on_G₀W₀'s_levels": "The same sum, on ωB97X-D3(BJ)'s orbitals in that basis, with their binding energies from PySCF's G₀W₀ (density-fitted, by analytic continuation), and with no level moved. Each estimates a band of the photoelectron spectrum, without spin–orbit coupling, though beyond about 20 eV a real band often breaks up into satellites. Levels that DFT puts deeper than 40 eV only keep DFT's energies, and are marked so. A level's make-up is Löwdin's, in the free atoms' orbitals.", "dipole_and_polarisability": "ωB97M-V without its VV10 term, in PySCF, with all electrons in x2c-TZVPPall and diffuse functions. The polarisability is the electronic part alone, from the dipole in small static fields."}, "checks_against_measurements": ["On 13 measured peak cross sections of main-group molecules (etchants, CO2 and halides of Si, Ga, Ge and Sn), BEB on Hartree–Fock's levels is off by a mean of 1.54 Å² (20.6%), and it misses the limits that were set beforehand (20% in values, 50% in their differences, and 85% of those with the right sign). Its mean signed error is -9.8%, and its largest is 3.71 Å². Its differences between related molecules are 38% off, and 10 of the 11 that are clearly not zero have the right sign. On those 13, BEB on G₀W₀'s levels is off by 22.7%, and misses the limits too. On 7 more (alcohols, oxides of nitrogen and C2H2), which are too few to judge, the two are off by 12.5% and 20.6%, or 16.1% and 19.5% with a rough value for SiMe4.", "The rates, and the cross sections away from the peak, aren't checked.", "On 240 measured photoelectron bands up to 20 eV, of 50 small closed-shell molecules with no metal (matched in order), G₀W₀ is off by a mean of 0.24 eV (1.6%) and at most 1.0 eV, which passes the limit of 3% that was set beforehand. On 58 measured first bands of closed shells, many with heavy atoms, G₀W₀ is off by a mean of 0.15 eV (1.3%) and at most 0.5 eV, which passes the limit of 3% that was set beforehand. Radicals' aren't checked.", "On 16 measured polarisabilities (of hydrides, halides, three metallocenes and OsO4), ωB97M-V is off by a mean of 0.31 Å³ (3.6%), which passes the limit of 6% that was set beforehand, as do its trends. It had no case like this one, so this counts as unchecked."], "vertical_ionisation_energy_eV": {"ωB97M-V": 10.67, "PBE0-D3(BJ)": 10.51, "r²SCAN-D4": 10.39, "B2GP-PLYP-D3(BJ)": 10.75, "CCSD(T)": 10.81}, "Hartree–Fock_orbitals_[binding_eV,kinetic_eV,electrons]": [[12.5, 62.3, 2, "moved to the ionisation energy"], [12.8, 37.7, 2], [13.2, 20.0, 2], [13.6, 39.4, 2], [14.7, 50.0, 2], [15.5, 33.2, 2], [15.9, 35.2, 2], [17.9, 33.0, 2], [17.9, 39.3, 2], [18.8, 46.3, 2], [19.5, 49.5, 2], [22.6, 45.6, 2], [27.9, 39.0, 2], [36.9, 76.7, 2], [39.7, 67.6, 2], [308.0, 436.0, 4], [559.8, 794.4, 4]], "BEB_cross_section_Å²": {"12 eV": 0.0978, "15 eV": 0.712, "20 eV": 2.72, "30 eV": 6.29, "50 eV": 9.51, "70 eV": 10.4, "100 eV": 10.4, "200 eV": 8.57, "500 eV": 5.16, "1000 eV": 3.16}, "its_peak": {"eV": 84, "Å²": 10.5}, "BEB_rate_coefficient_for_Maxwellian_electrons_m³_per_s": {"kT = 2 eV": {"value": 1.1e-16, "with_the_methods'_highest_and_lowest_ionisation_energies": [1e-16, 1.2e-16]}, "kT = 3 eV": {"value": 1.2e-15, "with_the_methods'_highest_and_lowest_ionisation_energies": [1.1e-15, 1.2e-15]}, "kT = 5 eV": {"value": 9.6e-15, "with_the_methods'_highest_and_lowest_ionisation_energies": [9.5e-15, 9.9e-15]}, "kT = 10 eV": {"value": 6e-14, "with_the_methods'_highest_and_lowest_ionisation_energies": [6e-14, 6.1e-14]}}, "on_G₀W₀'s_levels": {"G₀W₀_levels_[binding_eV,kinetic_eV,electrons,make-up]": [[11.0, 65.0, 2, "86% O 2p"], [12.0, 47.8, 2, "64% O 2p, 26% H 1s"], [12.6, 27.3, 2, "51% H 1s, 23% Si 3p"], [13.0, 34.3, 2, "34% O 2p, 32% H 1s"], [13.5, 47.2, 2, "48% O 2p"], [14.5, 33.1, 2, "38% C 2p, 30% H 1s"], [14.9, 36.1, 2, "47% C 2p, 30% H 1s"], [16.4, 46.8, 2, "43% O 2p"], [16.5, 37.4, 2, "45% C 2p, 39% O 2p"], [17.0, 44.5, 2, "39% C 2p, 36% O 2p"], [17.6, 39.4, 2, "26% H 1s, 25% O 2p"], [20.5, 42.2, 2, "42% O 2p"], [24.7, 39.7, 2, "47% C 2s, 23% H 1s"], [31.3, 77.8, 2, "66% O 2s, 26% C 2p"], [33.8, 67.8, 2, "55% O 2s, 23% C 2s"], [281.7, 435.5, 4, "99% C 1s", "DFT's"], [523.3, 793.8, 4, "100% O 1s", "DFT's"]], "BEB_cross_section_Å²": {"12 eV": 0.0681, "15 eV": 0.921, "20 eV": 3.35, "30 eV": 7.25, "50 eV": 10.7, "70 eV": 11.6, "100 eV": 11.5, "200 eV": 9.39, "500 eV": 5.62, "1000 eV": 3.44}, "its_peak": {"eV": 81, "Å²": 11.7}, "BEB_rate_coefficient_for_Maxwellian_electrons_m³_per_s": {"kT = 2 eV": 1.3e-16, "kT = 3 eV": 1.4e-15, "kT = 5 eV": 1.2e-14, "kT = 10 eV": 7e-14}, "agreement": "Its first level, at 11.00 eV, is 3% above ωB97M-V's vertical ionisation energy. Its peak is 11% above that on Hartree–Fock's levels, and its rate at kT = 3 eV is 22% above theirs."}, "in_ωB97M-V": {"dipole_moment_D": 1.83, "mean_polarisability_Å³": 8.59}, "atoms_in_ωB97X-D3(BJ)_Å": "Si 0.000 0.000 0.000; H -1.363 -0.549 -0.166; H 0.631 -0.549 1.217; H 0.812 -0.267 -1.204; O -0.282 1.663 0.172; C 0.804 2.441 0.344; C 0.466 3.898 0.484; O 1.914 1.971 0.376; H -0.199 4.035 1.339; H -0.070 4.233 -0.406; H 1.377 4.477 0.617", "run_times": ["ωB97X-D3(BJ) relaxations of a neutral species, with its vibrations, and its single points in four functionals and with spin–orbit coupling, and its ions at that structure, its Hartree–Fock orbitals and its dipole in small fields, in PySCF (11 atoms): 507 s on 4 vCPUs (AMD EPYC).", "ωB97X-D3(BJ) single points of a neutral and its cation, with the neutral's Hartree–Fock orbitals and G0W0 levels, in PySCF (11 atoms): 51 s on 4 vCPUs (AMD EPYC)."]}